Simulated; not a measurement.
{"formula": "BeSiP2", "space_group": "I-42d", "property": "dielectric response", "method": {"name": "r²SCAN perturbation theory, at 0 K", "program": "dft", "known_error": "In our tests against measurements, in r²SCAN, electronic permittivities of main-group and closed-shell compounds were typically 4% too high (65 crystals), and static ones under 20 were 4% off (85, mostly measured at room temperature)."}, "notes": ["In our tests on crystals that have gaps under 1.5 eV and no Pb or Bi, the electronic permittivity was up to 40% off.", "The indices and the reflectance, at normal incidence, hold well below the gap and above the vibrations, and the polarisability is by Clausius and Mossotti's relation. A single permittivity is a mean over directions, and the single index and the reflectance follow from the mean electronic permittivity. The principal indices are listed lowest first, and the birefringence is their spread.", "Tensors have x along a and y in the plane of a and b, and a Born tensor is that of the atom at its site's listed position, with a row for each direction of the field.", "The listed frequencies are harmonic, at Γ and transverse, with each degenerate set given once. Stability away from Γ wasn't calculated.", "The static permittivity is for a cell that keeps its shape, so it leaves out any part from a piezoelectric strain.", "The remaining notes are on the crystal's structure and ground state.", "The gap in r²SCAN is typically 20 to 30% too narrow, by our tests."], "values": {"static_permittivity": 9.85, "electronic_permittivity": 8.68, "ionic_permittivity": 1.17, "refractive_index": 2.95, "principal_refractive_indices": [2.94, 2.94, 2.958], "birefringence": 0.018, "reflectance_below_the_gap": 0.243, "electronic_polarisability_Å3_per_formula_unit": 11.5, "static_permittivity_tensor": [[9.73, 0, 0], [0, 9.73, 0], [0, 0, 10.1]], "electronic_permittivity_tensor": [[8.64, 0, 0], [0, 8.64, 0], [0, 0, 8.75]], "born_charges_e": [{"site": "Be", "mean": 1.1, "tensor": [[1.12, 0.17, 0], [-0.17, 1.12, 0], [0, 0, 1.04]]}, {"site": "Si", "mean": 2.01, "tensor": [[1.94, -0.24, 0], [0.24, 1.94, 0], [0, 0, 2.16]]}, {"site": "P", "mean": -1.56, "tensor": [[-1.45, 0, 0], [0, -1.61, -0.03], [0, -0.13, -1.6]]}], "infrared_active_frequencies_cm-1": [198, 255, 255, 466, 486, 491, 539, 581, 593], "permittivity_that_each_adds": [0.0, 0.05, 0.12, 0.02, 0.11, 0.11, 0.08, 0.46, 0.22], "other_optical_frequencies_cm-1": [259, 336, 347, 400, 479, 595], "highest_polar_longitudinal_frequency_cm-1": 617}, "structure": {"cell": {"a": 5.116, "c": 10.201}, "sites": [["Be", "4a", 0, 0, 0], ["Si", "4b", 0, 0, 0.5], ["P", "8d", 0.2366, 0.25, 0.125]], "relaxed_in": "r²SCAN", "starting_structure": "a calculated one from the Alexandria database"}, "ground_state": {"method": "r²SCAN", "program": "dft", "energy_above_hull_meV_per_atom": 0, "magnetic_order": "none"}, "notes_on_the_results": {"notes": ["Of the 1.17 that the ions add to the mean permittivity, 0.46 comes from the vibration at 581 cm⁻¹ (kinetic energy 73% Be and 23% P), 0.22 from that at 593 cm⁻¹ (72% Be and 24% P) and 0.12 from that at 255 cm⁻¹ (58% P, 26% Si and 15% Be). The polar vibrations' mean frequency, weighted by what each adds and taken over inverse squares, is 469 cm⁻¹. That leaves out those under 255 cm⁻¹, which together add only 0.05.", "The lowest optical vibration's kinetic energy is 62% P and 29% Si, and the highest one's 87% Be."]}, "run_times": {"this_property": ["r²SCAN DFPT Γ-point phonons, permittivity and Born charges with their ground state (8 atoms, 200 k-points, 480-point k-mesh for the field's response in a reduced basis): 1.9 min on 16 vCPUs (Intel Xeon)."]}}